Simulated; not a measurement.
{"formula": "HoCo12B6", "space_group": "R-3m", "property": "Bader charges", "method": {"name": "r²SCAN, with Bader's analysis of the density", "program": "our DFT code", "known_error": "In our tests on ten compounds of lanthanides with 4f in the core, our DFT code's charge on the lanthanide was 0.03 to 0.08 e higher than VASP's, and no other element's differed by more."}, "notes": ["Sites are numbered by element in the order of the structure's list, and are given only where an element's atoms differ by 0.05 e or more.", "A Bader charge is not an oxidation state: in a salt it's usually smaller, and in an alloy it also counts how the atoms share the space.", "Our own script averages the atoms' charges, and gives any maximum of the density on a bond between two like atoms of a non-metal or metalloid to those atoms.", "Electrons between the atoms, as in an electride, count as an atom's unless the density has a maximum there.", "The remaining notes are on the crystal's structure and ground state.", "Ho is calculated as trivalent, with its 4f electrons held in the core, so their moment and levels are left out. Its PAW file is pslibrary's, regenerated with an added f projector that was set by agreement with VASP.", "r²SCAN puts the magnetic metals Cr, Fe and Co too low in energy beside many of their compounds, so one that has been made can seem unstable, most of all where that element is among its competing phases.", "r²SCAN can give a metal moments that are too large, or that the real one lacks, and can choose the wrong order."], "structure": {"cell": {"a": 9.332, "c": 7.346}, "sites": [["Ho", "3a", 0, 0, 0], ["Co", "18g", 0.3676, 0, 0.5], ["Co", "18h", 0.0905, 0.9095, 0.3664], ["B", "18h", 0.1495, 0.8505, 0.6193]], "relaxed_in": "r²SCAN", "starting_structure": "a calculated one from the Materials Project"}, "values": {"mean_charges_e": {"Ho": 1.78, "Co": 0.04, "B": -0.37}, "charges_of_unlike_sites_e": {"Co1": -0.04, "Co2": 0.11}, "mean_basin_volumes_Å3": {"Ho": 15.2, "Co": 10.3, "B": 7.7}}, "ground_state": {"method": "r²SCAN", "program": "our DFT code", "energy_above_hull_meV_per_atom": 26, "magnetic_order_without_4f_moments": "ferromagnetic"}, "run_times": {"this_property": ["Our DFT code, r²SCAN single point with Bader charges (19 atoms, 1,024 k-points, spin-polarised): 1.8 min on 16 vCPUs (AMD EPYC)."]}}